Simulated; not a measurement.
{"formula": "C5H3BrN2S", "space_group": "P2_1/c", "property": "refractive index and optical absorption", "method": {"name": "r²SCAN+rVV10 by independent particles, moved to HSE06's gap, without excitons, local fields, phonons or spin–orbit coupling", "program": "dft", "known_error": "In our tests on three crystals of molecules or rare-gas atoms the refractive index was 6 to 9% too high, partly because their relaxed cells are denser than the measured ones."}, "notes": ["Local fields, which are strong in a molecule or a molecular ion, would lower the index most along its bonds, and can halve the birefringence.", "The onsets rest on HSE06's gap, which is too narrow in such crystals, and leave out excitons, which lower a real edge and so take back much of that error, or reverse it. In our two tests, that gap lay 0.3 and 0.4 eV above the measured edge of absorption.", "Coordinates of k are in the reciprocal axes of the conventional cell.", "The remaining notes are on the crystal's structure and ground state.", "In a crystal of molecules, the gap in r²SCAN+rVV10 was typically 35 to 45% narrower than by G₀W₀ in our tests."], "values": {"refractive_index_at_long_wavelengths": 1.92, "electronic_permittivity": 3.7, "refractive_index_at_589_nm": 1.99, "refractive_index_at_589_nm_by_polarisation": {"nearly perpendicular to the bc plane": 1.71, "at 7° from c": 2.0, "along b": 2.23}, "birefringence_at_long_wavelengths": 0.451, "birefringence_at_589_nm": 0.521, "abbe_number": 19, "onset_of_direct_absorption_at_1_per_μm_eV": 4.27, "onset_above_band_gap_eV": 0.04, "onset_of_direct_absorption_at_10_per_μm_eV": 4.28, "direct_absorption_at_589_nm_per_μm": 0, "efficiency_of_an_ideal_solar_cell_0.5_μm_thick_by_direct_absorption_percent": 0.0}, "structure": {"cell": {"a": 3.827, "b": 16.929, "c": 10.028, "beta": 111.58}, "sites": [["C", "4e", 0.0738, 0.2307, 0.3712], ["C", "4e", 0.1382, 0.6512, 0.6131], ["C", "4e", 0.1424, 0.6659, 0.7498], ["C", "4e", 0.262, 0.5751, 0.5931], ["C", "4e", 0.3572, 0.5338, 0.7186], ["H", "4e", 0.0295, 0.2304, 0.0682], ["H", "4e", 0.1892, 0.1726, 0.4038], ["H", "4e", 0.2779, 0.5517, 0.4954], ["N", "4e", 0.0036, 0.2186, 0.9634], ["N", "4e", 0.0097, 0.7395, 0.7599], ["S", "4e", 0.3032, 0.5851, 0.8603], ["Br", "4e", 0.4655, 0.5703, 0.2527]], "relaxed_in": "r²SCAN+rVV10", "starting_structure": "a measured one from the Crystallography Open Database"}, "ground_state": {"method": "r²SCAN+rVV10", "program": "dft", "energy_above_hull_meV_per_atom": 327, "magnetic_order": "none"}, "notes_on_the_results": {"notes": ["Every transition is moved up by 0.76 eV, which makes the least direct gap 4.27 eV, as in HSE06. The band gap in HSE06 is 4.23 eV, and without phonons nothing is absorbed between the two.", "The transition across r²SCAN+rVV10's least direct gap, at a point near k = (0.5, 0.25, −0.25), is weak: its Kane energy 2|p|²/m is 0.69 eV, as a mean over polarisations. The first transition at that point whose mean Kane energy is 1 eV or more lies 0.13 eV higher. But absorption is strong just above that gap, so the transition across the least direct gap doesn't describe the edge.", "Some polarisation reaches 1 per μm at 4.27 eV, and at 4.47 eV all of them do, a spread of 0.19 eV. The first polarisation lies along b and the last at 31° from a, 90° apart.", "Up to 11 eV, the mean ε₂, smoothed by 0.1 eV, has peaks of 7.8 at 4.6 eV, 3.0 at 5.3 eV, 2.9 at 7.9 eV and 4.3 at 9.7 eV."]}, "run_times": {"this_property": ["HSE06 single point with band energies (48 atoms, 10 k-points, bands at 9 k-points): 25 s on 16 vCPUs (AMD EPYC).", "r²SCAN+rVV10 single point with independent-particle optics (48 atoms, 32 k-points, 226 bands, k·p interpolation between the k-points): 33 s on 16 vCPUs (AMD EPYC).", "r²SCAN+rVV10 single point with independent-particle optics (48 atoms, 32 k-points, 1 k-point for the optics, 79 empty bands): 25 s on 16 vCPUs (AMD EPYC).", "Together these used 22 vCPU-minutes."]}}